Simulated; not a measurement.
{"formula": "Rb2KInF6", "space_group": "Fm-3m", "property": "Seebeck coefficient against doping and temperature", "of": {"carriers": "holes"}, "method": {"name": "Boltzmann equation at a constant relaxation time, on HSE06's bands with spin–orbit coupling", "program": "The DFT code and BoltzTraP2 26.3.1", "known_error": "In our only tests with gaps over 1 eV in r²SCAN, on three oxides and TiCoSb, whose gaps reach 2.2 eV, it fell short of all 14 measured coefficients, typically by a third. Our tests had bands that were fitted to HSE06's levels at fewer k-points."}, "notes": ["Each mass is that of one parabolic band with as many holes and the same conductivity or Seebeck coefficient.", "While one sign of carrier conducts, the coefficient depends on how the relaxation time changes with energy, and not on its length. The second set of values has scattering in proportion to the density of states, which in doped crystals missed measurements by more, nearly always falling short, and sometimes had the wrong sign.", "Doping only moves the Fermi level in the static crystal's bands, which is crude at 10²¹ per cm³. Phonon drag and polarons are left out, and whether the crystal can be so doped or so heated isn't calculated.", "The remaining notes are on the crystal's structure and ground state.", "A real form can lie above another if it is made at high pressure or temperature. DFT can also misrank two forms, as r²SCAN puts rutile above anatase, and hcp Co above bcc.", "The gap of a halide in r²SCAN is typically 25 to 35% too narrow, by our tests."], "caution": "Some of these results are doubtful; see the notes after them.", "values": {"net_doping_per_cm3": [1e+18, 1e+19, 1e+20, 1e+21], "seebeck_coefficient_microvolt_per_K": {"300 K": [805, 607, 408, 209], "600 K": [844, 646, 447, 247], "900 K": [862, 664, 465, 265]}, "seebeck_coefficient_with_scattering_by_density_of_states_microvolt_per_K": {"300 K": [804, 606, 408, 211], "600 K": [849, 651, 452, 252], "900 K": [864, 666, 467, 267]}, "conductivity_over_relaxation_time_1e18_per_ohm_m_s": {"300 K": [0.0089, 0.089, 0.88, 8.5], "600 K": [0.007, 0.07, 0.7, 6.8], "900 K": [0.0055, 0.055, 0.55, 5.3]}, "fermi_level_below_the_valence_band_top_eV": {"300 K": [-0.19, -0.13, -0.07, 0.0], "600 K": [-0.42, -0.3, -0.18, -0.06], "900 K": [-0.67, -0.49, -0.31, -0.12]}, "conductivity_mass_in_electron_masses": {"300 K": [3.2, 3.2, 3.2, 3.3], "600 K": [4.0, 4.0, 4.0, 4.1], "900 K": [5.1, 5.1, 5.1, 5.3]}, "seebeck_mass_in_electron_masses": {"300 K": [11, 11, 11, 10], "600 K": [7.6, 7.5, 7.5, 7.1], "900 K": [5.8, 5.8, 5.8, 5.5]}, "highest_power_factor_over_relaxation_time_1e10_W_per_m_K2_s": {"300 K": 37, "600 K": 41, "900 K": 37}, "doping_at_that_power_factor_per_cm3": {"300 K": 1e+21, "600 K": 1e+21, "900 K": 1e+21}, "seebeck_coefficient_at_that_power_factor_microvolt_per_K": {"300 K": 209, "600 K": 247, "900 K": 265}, "gap_of_these_bands_eV": 7.51}, "structure": {"cell": {"a": 9.121}, "sites": [["Rb", "8c", 0.25, 0.25, 0.25], ["K", "4a", 0, 0, 0], ["In", "4b", 0.5, 0.5, 0.5], ["F", "24e", 0.2729, 0, 0]], "relaxed_in": "r²SCAN", "starting_structure": "a measured one from the Crystallography Open Database"}, "ground_state": {"method": "r²SCAN", "program": "dft", "energy_above_hull_meV_per_atom": 15, "magnetic_order": "none"}, "notes_on_the_results": {"notes": ["HSE06's levels were calculated at every k-point. A rough fit to them, from r²SCAN's bands, served only to choose the first of those k-points.", "The bands have a gap of 7.51 eV, against a gap of 6.27 eV in r²SCAN with spin–orbit coupling.", "Within 0.3 eV of their top, the valence bands have maxima at L (one valley), at L (4 valleys, 0.01 eV lower), at a point near k = (0.17, 0, 0) (one valley, 0.27 eV lower), at Γ (one valley, shared by 2 bands, 0.28 eV lower) and further off at other points. Here k is in the reciprocal axes of the conventional cell. Valleys with a barrier of under 15 meV between them count as one. Where two bands cross, the interpolation can make the crossing look like a valley.", "The sums count the calculated bands' states within 1.2 eV of the band edges, with BoltzTraP2's limit on the Fermi function's argument (fd._FD_XMAX) set to 60. For the second set, our script finds the mean squared velocity at each energy in bins of 0.005 meV, on up to eight randomly shifted k-meshes.", "BoltzTraP2 interpolated the bands from 64 k-points that symmetry leaves distinct, and misses further points near the edges by about 1 meV. As a check, the sums were repeated with those further points in the interpolation, with other random shifts. That changes the given tables of Seebeck coefficients and conductivities by 1% or less, with a coefficient's size taken as at least 86 μV/K and at most 500.", "The highest power factor is sought among the dopings of 10¹⁷ to 10²¹ per cm³ that give the coefficient the carriers' own sign, and leave the Fermi level within 0.5 eV of the gap. At 300, 600 and 900 K it is still rising at one of those limits.", "The remaining notes are on the crystal's structure and ground state.", "The crystal lies 15 meV per atom above another structure of this formula, a measured one (COD 1529484) in space group P2_1/c."]}, "run_times": {"this_property": ["r²SCAN+SOC single point with band energies, 2 runs (10 atoms, 4×4×4 k-mesh): 13 s (bands at 16 k-points) and 21 s (bands at 72 k-points) on 16 vCPUs (Intel Xeon).", "r²SCAN+SOC single point with band energies, 4 runs (10 atoms, 4×4×4 k-mesh): from 10 s (bands at 7 k-points) to 15 s (bands at 4 k-points) on 4 vCPUs (Intel Xeon), summing to 48 s.", "Gaussian-process model of a hybrid's correction to the bands, 4 runs: 1 to 2 s each on 4 vCPUs (AMD EPYC), summing to 6 s.", "HSE06+SOC single point with band energies, 3 runs (10 atoms, 3×3×3 k-mesh, light settings): from 77 s (bands at 21 k-points) to 88 s (bands at 17 k-points) on 16 vCPUs (Intel Xeon), summing to 4.2 min.", "HSE06+SOC single point with band energies (10 atoms, 3×3×3 k-mesh, bands at 107 k-points, light settings): 6.9 min on 16 vCPUs (Intel Xeon).", "BoltzTraP2, band interpolation and Boltzmann transport, 2 runs (10 atoms, 15 bands): 27 s (64 irreducible k-points) and 27 s (100 irreducible k-points) on 4 vCPUs (Intel Xeon).", "BoltzTraP2, band interpolation and search for valleys (10 atoms, 15 bands, 64 irreducible k-points): 3 s on 4 vCPUs (Intel Xeon).", "Together these used 3.2 vCPU-hours."]}}